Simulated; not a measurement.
{"formula": "InTi2F8", "space_group": "Immm", "property": "magnetic ground state among collinear orders", "method": {"name": "r²SCAN+U (U = 1.4 eV on Ti)", "program": "dft", "known_error": "On oxides and halides with a U in our tests, it told rightly whether a magnet has a net moment or is an antiferromagnet in 158 of 184, missed measured ordered moments by 0.3 μB on average, and gave an order to 10 of 11 that really have none. Its competing phases and elements may have used one too. Put on one zero, their energies agreed within 0.13 meV per atom in nine of ten, but about one magnetic run in fifty ended in another state."}, "notes": ["The moments are spins alone, and a site's is that within a sphere whose radius is about 0.4 of its atom's shortest bond.", "The polarisation is averaged over about 0.1 eV.", "A U can give moments to a compound with one d electron that really has none, as it does the metal SrVO₃, and VO₂, whose ions really pair.", "With a U, an order of the d orbitals can distort a crystal far more than it really does."], "caution": "Some of these results are doubtful; see the notes after them.", "structure": {"cell": {"a": 3.923, "b": 5.933, "c": 15.789}, "sites": [["In", "2a", 0, 0, 0], ["Ti", "4i", 0, 0, 0.3409], ["F", "4i", 0, 0, 0.2272], ["F", "4j", 0.5, 0, 0.3417], ["F", "8l", 0, 0.2505, 0.4083]], "relaxed_in": "r²SCAN+U (U = 1.4 eV on Ti)", "starting_structure": "a calculated one from the Alexandria database"}, "values": {"magnetic_order": "ferromagnetic", "kind_of_order_is_decided_in_this_method": false, "net_moment_μB_per_formula_unit": 1.0, "magnetisation_T": 0.063, "site_moments_μB": {"Ti": 0.35}, "spin_polarisation_at_fermi_level_percent": 100, "whole_band_gap_of_the_insulating_spin_eV": 3.13, "list_of_orders": [{"order": "spins opposed in none of the Ti–Ti pairs at 3.92 Å, all at 4.57 Å and all at 5.03 Å", "energy_meV_per_magnetic_atom": -0.3}, {"order": "spins opposed in none of the Ti–Ti pairs at 3.92 Å, none at 4.57 Å and all at 5.03 Å", "energy_meV_per_magnetic_atom": -0.2}, {"order": "spins opposed in none of the Ti–Ti pairs at 3.92 Å, all at 4.57 Å and none at 5.03 Å", "energy_meV_per_magnetic_atom": -0.1}, {"order": "parallel spins", "energy_meV_per_magnetic_atom": 0}, {"order": "spins opposed in all of the Ti–Ti pairs at 3.92 Å, half at 4.57 Å and all at 5.03 Å", "energy_meV_per_magnetic_atom": 90}]}, "ground_state": {"method": "r²SCAN+U", "program": "dft", "energy_above_hull_meV_per_atom": 141}, "notes_on_the_results": {"notes": ["By their coarse meshes of k-points, the list's energies can be several meV off.", "The crystal's relaxation moved far from the starting structure.", "The crystal's relaxation began in space group P-3m1 with 11 atoms in the primitive cell, and didn't keep that symmetry.", "The magnetic order is undecided, since the lowest states are too close to rank with confidence. One of them has opposed spins and no net moment, and the values are for another. The pairs that F bridges at over 140° are Ti–F–Ti at 3.92 Å (179°).", "This is the lowest state found from 17 collinear starts. The list's distances and energies, per Ti, are from rougher runs with fewer k-points, on the structure relaxed from parallel spins. With the full k-points, and relaxed only where that promised a gain, the best other state lies within 0.1 meV per Ti of it. The list leaves out further states, from 0.0 up.", "The electrons with a U may settle in several states, and this is the lowest that a search found in this cell. The orbitals with a U have less symmetry than the starting structure, and the atoms were free to follow. A run that starts from free atoms' orbitals, with high parallel spins, ends instead in another metallic state. That lies 18 meV per atom above the lowest state that a search of the orbitals finds, with both on a starting guess that a learned potential had relaxed and DFT hadn't.", "The ground state's Fermi level lies about 0.4 eV above a gap of about 1.4 eV, with 1 electron between them for every 11 atoms, and about 0.5 eV below a gap of about 0.5 eV, with 1 hole between them for every 11 atoms. It is a half-metal, with its gap in the minority spin.", "The crystal comes out as a metal with its U, which suits insulators: a U favours moments, and an order of charges or orbitals that would open a gap can be missed."]}}